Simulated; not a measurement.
{"formula": "Ag3IrI2Cl6", "space_group": "C2/m", "property": "Mössbauer parameters", "of": {"nucleus": "193Ir"}, "method": {"name": "r²SCAN+rVV10", "program": "dft", "known_error": "These runs use's own PAW data, which differ from the ground state's."}, "notes": ["Spin–orbit coupling is left out, which can move the gradients at and beside Ir and I. In our tests it moved some heavy elements' by next to nothing, and Bi's in Bi₂Se₃ by over half."], "caution": "The crystal's structure or ground state is in some doubt; see the notes after the results.", "structure": {"cell": {"a": 13.954, "b": 7.25, "c": 5.852, "beta": 90.26}, "sites": [["Ag", "2a", 0, 0, 0], ["Ag", "4f", 0.25, 0.25, 0.5], ["Ir", "2d", 0, 0.5, 0.5], ["I", "4i", 0.1859, 0, 0.1796], ["Cl", "4i", 0.3682, 0, 0.7382], ["Cl", "8j", 0.0751, 0.2713, 0.7179]], "relaxed_in": "r²SCAN+rVV10", "starting_structure": "a calculated one from the Alexandria database"}, "values": {"sites": {"Ir": {"isomer_shift_mm_per_s": -1.38, "quadrupole_splitting_mm_per_s": 1.1, "Vzz_1e21_V_per_m2": 6.79, "asymmetry": 0.56, "Vzz_axis": "at 16° to its shortest bond (to Cl)"}}}, "ground_state": {"method": "r²SCAN+rVV10", "program": "dft", "energy_above_hull_meV_per_atom": 30, "magnetic_order": "none"}, "notes_on_the_results": {"notes": ["The parameters are for atoms at rest. Velocities are for the γ ray of 73 keV. The splitting has the sign of eQVzz, for the ground level's tabulated quadrupole moment Q of +751 mb (Stone, IAEA, INDC(NDS)-0833, 2021).", "By Löwdin's projections in the DFT code, Ir's d orbitals hold 7.51 electrons, and dxy + dx²−y² − (dxz + dyz)/2 − dz² is +0.13, with z along the axis of Vzz. These counts move charge from anions to cations, so they compare only between sites with like neighbours, and to about 0.03 electron. A positive imbalance makes Vzz more positive, but uneven p orbitals, which aren't counted, often outweigh it.", "The isomer shift is against Ir metal, from the density at the nucleus by a straight line that is fitted to the measured shifts of 7 sites. So few sites make the known error itself unsure, and five of them are complex ions, which we calculated in salts of our own choice.", "The remaining notes are on the crystal's structure and ground state.", "In our runs, under 1% of the halogen-rich crystals that began from a measured structure were metals without moments. So the real crystal may distort, split its valences or take moments, and have a gap, though HSE06 seldom opened one in such a metal's own structure."]}, "run_times": {"this_property": ["r²SCAN+rVV10 single point with electric field gradients (12 atoms, 720 k-points): 45 s on 16 vCPUs (Intel Xeon).", "r²SCAN+rVV10 single point with electric field gradients on a coarser k-mesh as a check (12 atoms, 336 k-points): 43 s on 4 vCPUs (Intel Xeon).", "r²SCAN+rVV10 single point (12 atoms, 336 k-points): 15 s on 16 vCPUs (AMD EPYC).", "Together these used 19 vCPU-minutes."]}}